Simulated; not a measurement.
{"property": "binding energies and charge levels of a defect pair", "host": "crystalline InGaZnO₄, with Ga and Zn ordered in rows", "formula": "InGaZnO4", "space_group": "P2/m", "defect": "Hf on a site of In next to Mg on a site of Zn", "symbol": "Hf_In–Mg_Zn", "method": "The defects' values and the gaps are calculated by DFT, and not measured. The main ones are the hybrid HSE06's, with PBE0's and r²SCAN's beside them where those were obtained. The program is the DFT code, a plane-wave PAW code, at 420 eV, with one mean-value k-point in each supercell. In every functional the cell is held at r²SCAN's lattice, and the host's sites and the distances between them are r²SCAN's. At each charge r²SCAN relaxed many starts in the small cell (sites, bonds made or broken, spins and random moves), and the best of those in the main cell. HSE06 then relaxed the best few at the charges that might be stable, with further starts where a carrier might settle on one atom. PBE0, whose gap is wider, relaxed HSE06's lowest states again. Charged cells have Kumagai and Oba's correction (Phys. Rev. B 89, 195205), by our own code, with the static permittivity. Band edges are the perfect crystal's in the same functional, a hybrid's from a coarse mesh plus r²SCAN's change to a fine one, and they aren't shifted to the measured gap. As a check of the size, r²SCAN's lowest structures were relaxed again in the large cell. There is no spin–orbit coupling, dispersion term or vibrational energy. Each run's spin is collinear and fixed. Open shells with no net spin were tried only on dangling bonds in a covalent crystal, or where some moments had turned over by themselves. Holes on separate anions were mostly tried only with parallel spins, so their net spin is undecided.", "known_error": "Against 60 measured levels of pairs, most of them in Si and none a deep one in an oxide, this method's HSE06 missed by 0.09 eV on average and by at most 0.42, so close levels or spins may be in the wrong order, and 14 of the 60 came out metastable or at or beyond a band's edge. Against 18 measured binding energies HSE06 missed by 0.21 eV on average and by at most 0.74, nearly always binding too strongly. Other functionals' values weren't checked against measurements. Levels in wide-gap oxides and nitrides are probably less sure, since they move with the share of exact exchange. The large cell moved about 95% of r²SCAN's levels and bindings by 0.09 eV or less, though it tends to move a layered host's further. Searching 61 defects again, with three times the random moves, found a lower state in HSE06 for 5 of them, by 0.2 to 0.5 eV, and at 7 of 183 stable charges.", "definitions": "The two parts are nearest neighbours of their kinds of site, and an interstitial lies beside its partner or on an atom beside it. A binding energy is the separate parts' energy less the pair's, so it's positive where they attract. At a fixed charge the parts share it in the cheapest way that their counted states allow, which may leave a hole (h⁺) or an electron (e⁻) to the crystal. At a given Fermi level each has its own stable charge, and electrons come and go at that level. A neutral defect is the lowest of its neutral state and its charged ones with their carriers given to the crystal, at the band's edge or self-trapped. Each charge has the lowest sites, shape and spin that were found for it, so a level may join states on unlike sites. Levels are thermodynamic. Stable charges, structures and unlabelled values are HSE06's. A level at or just beyond an edge is of a localised state, and may lie inside the real gap, above all where HSE06's is too narrow. Another functional's values are for the same charges, from its own valence band, and may lie outside its own gap. They're left out where no such state was obtained in it, or its lowest isn't counted. A state isn't counted if a carrier has over 30% of its weight spread on the far half of the atoms, so shallow, hydrogen-like levels are missing, and such a donor or acceptor shows as charged across the gap. Nor is one in which the host breaks down at an extreme charge, by joining its anions with more holes than the parts bring or by further atoms leaving their sites, though most that have a milder charge's shape do count, as do most pairs with v_O at +2. Such states weren't searched in full. A state's energy is its cell's less the perfect cell's, with its electrons exchanged at the valence band's top and no reservoir for its atoms. Its nearest atoms are in Å from its middle. An atom's moment is the spin in its share of the cell, which can be a neighbour's dangling bond's. A small v is a vacancy.", "notes_with_values_in_HSE06_unless_they_name_another_method": [], "band_gap_eV": {"HSE06": 2.98, "PBE0": 3.68, "r2SCAN": 1.78}, "binding_energies": {"at_fixed_charge": [{"reaction": "Hf_In(+1) + Mg_Zn(0) → Hf_In–Mg_Zn(+1)", "binding_eV": {"HSE06": 0.06, "PBE0": 0.06, "r2SCAN": 0.06, "r2SCAN_in_the_large_cell": 0.05}}], "by_fermi_level_in_HSE06": [{"fermi_level": "the valence band's top", "reaction": "Hf_In(+1) + Mg_Zn(0) → Hf_In–Mg_Zn(+1)", "binding_eV": {"HSE06": 0.06}}, {"fermi_level": "mid-gap", "reaction": "Hf_In(+1) + Mg_Zn(0) → Hf_In–Mg_Zn(+1)", "binding_eV": {"HSE06": 0.06}}, {"fermi_level": "the conduction band's bottom", "reaction": "Hf_In(+1) + Mg_Zn(0) → Hf_In–Mg_Zn(+1)", "binding_eV": {"HSE06": 0.06}}], "between_neutral_defects_in_HSE06": {"binding_eV": {"HSE06": 0.06}, "with_their_carriers_in_the_crystal": ["Hf_In–Mg_Zn(+1)", "Hf_In(+1)"]}}, "stable_charges_in_HSE06": [1], "charge_transition_levels": [], "parts_alone": {"Hf_In": {"stable_charges_in_HSE06": [1], "charge_transition_levels": []}, "Mg_Zn": {"stable_charges_in_HSE06": [0], "charge_transition_levels": []}}, "states": [{"method": "HSE06", "charge": 1, "stable_for_fermi_levels_eV": [0.0, 2.98], "net_spin_μB": 0, "structure": "One Mg lies on a 5-fold site of Zn, with 5 O at 1.96 to 2.15 Å. One Hf lies 0.41 Å from a 6-fold site of In, with 7 O at 2.08 to 2.33 Å. Those two atoms are 3.27 Å apart.", "energy_eV": {"HSE06": -8735.369}, "of_which_Kumagai_Oba_correction_eV": 0.201, "nearest_atoms": ["Mg 0.84 -0.47 -1.32", "Hf -0.84 0.47 1.32", "O 0.76 -2.41 -1.63", "O 2.55 0.54 -1.52", "O -0.90 0.44 -1.01", "O 0.90 -0.47 0.69", "O -0.79 2.46 0.73", "O -2.58 -0.53 0.64", "O 0.68 -0.46 -3.46", "O -0.85 -1.30 2.61", "O -2.38 1.36 2.61", "O 0.72 1.38 2.74"], "next_state_found": {"method": "HSE06", "higher_by_eV": {"HSE06": 0.06}, "net_spin_μB": 0, "structure": "One Mg lies on a 5-fold site of Zn, with 5 O at 1.96 to 2.20 Å. One Hf lies on a 6-fold site of In, with 6 O at 2.09 to 2.13 Å. Those two atoms are 3.60 Å apart."}}], "search": {"charges_tried": [-1, 0, 1], "r2SCAN_relaxations_in_the_small_cell": 147, "r2SCAN_relaxations_in_the_main_cell": 6, "HSE06_relaxations": 3}, "host_crystal": {"lattice": "relaxed in r²SCAN", "primitive_cell_Å": ["6.6339 0.0247 0.0277", "-1.6478 2.8541 0.0000", "1.6985 0.9806 8.6079"], "atoms_Å": ["Ga 1.6543 2.8578 0.0470", "In 1.6927 2.8800 5.5759", "Ga 0.0327 1.9216 2.4968", "O 1.6350 2.8467 2.2002", "O 0.0520 1.9327 0.3436", "O 6.6606 1.9428 4.4664", "O 5.0066 0.9878 6.7130", "Zn 1.6929 0.9774 8.5639", "In 5.0097 2.8923 5.5897", "Zn 3.3403 1.9285 2.5878", "O 5.0529 2.9173 2.3209", "O 3.2680 1.8868 0.2505", "O 3.3670 1.9440 4.5695", "O 1.6662 0.9620 6.5822"], "static_permittivity_in_r2SCAN_xx_yy_zz": [9.2, 9.1, 17.2], "supercells": {"small": {"atoms": 84, "nearest_image_Å": 9.9}, "main": {"atoms": 168, "nearest_image_Å": 13.2, "matrix": [[-2, -3, 1], [0, 3, -1], [-1, -3, -1]], "k_point": [0.147, 0.187, -0.292]}, "large": {"atoms": 336, "nearest_image_Å": 17.3}}}, "run_times": ["search of many r²SCAN relaxations, four at a time, in the small cell, 6 runs (84 atoms): 552 to 1,507 s each on 16 vCPUs (AMD EPYC, Intel Xeon).", "r²SCAN relaxation, in the main cell, 7 runs: 76 to 206 s each on 8 vCPUs (AMD EPYC, Intel Xeon).", "HSE06 band edges, in the primitive cell (14 atoms): 20 s on 32 vCPUs (AMD EPYC).", "r²SCAN band edges, in the primitive cell, 2 runs (14 atoms): 8 to 75 s each on 32 vCPUs (AMD EPYC).", "HSE06 relaxation, in the main cell, 4 runs: 7 s each on one H100.", "r²SCAN relaxation, in the large cell: 64 s on 32 vCPUs (AMD EPYC).", "r²SCAN relaxation, in the large cell: 7 s on one H100.", "PBE0 relaxation, in the main cell, 2 runs: 7 s each on one H100.", "PBE0 band edges, in the primitive cell (14 atoms): 19 s on 32 vCPUs (AMD EPYC)."]}